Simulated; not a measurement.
{"subject": "A step of wet etching: the Si–N bond of Si(CH₃)(OH)₂–NHSiH₃, attacked in water by HF with H₃O⁺, with 3 further water molecules", "context": "The cluster is a free molecule that stands for one site of SiCN, with no lattice to hold it. The etchant is met in acidified HF. Clusters and etchants are crossed systematically, so this needn't be a workable etch, and one step's rate isn't a film's etch rate.", "cluster_smiles": "C[Si:1](O)(O)[NH:2][SiH3]", "etchant_smiles": "[FH:3].[OH3+]", "numbered_atoms": "1 is the centre, 2 leaves it, and 3 or an atom like it attacks. Protons on N, O, S and halogens are free to move, so the names are of the starting forms.", "total_charge": 1, "method": {"search": "A learned potential (OrbMol-v2), with a correction for the solvent that we fitted to DFT, searched at random for the complexes, intermediates and saddles, with protons passing directly or by way of the other molecules. It kept only paths on which the named etchant breaks the named bond, though a water may bind the centre too, and which leave the cluster's other bonds whole. So an attack by another of the molecules, on another bond or on a capping group may be faster. Most of that search ran on a quicker network that we taught to copy the potential, which then refined the lowest. All structures are closed shells, so no path by way of radicals, or of the solid's own electrons and holes, was searched.", "structures_and_vibrations": "B3LYP-D4 in PySCF, in a C-PCM continuum of water with SMD's radii (but at least 2 Å for metals), then converged the lowest candidates, followed each saddle downhill to both its ends by relaxations in short steps, and gave the vibrations, by differences of its forces. Its basis is def2-SVP on H to F, and def2-TZVP on heavier atoms without the main groups' f functions, with diffuse functions on N, chalcogens and halogens. Every structure, vibration and energy here is from DFT or beyond. ", "energies": "Final energies are single points by PySCF, in the def2-TZVPD basis with density fitting, in SMD's continuum of water at 25 °C, with SMD18's radii for Br and I and at least 2 Å for each metal. Elements past Kr have def2's scalar-relativistic core potentials, and there is no other relativity, no spin–orbit coupling and no counterpoise correction. The second continuum is C-PCM, with 1.2 times the van der Waals radii (1.32 Å for H, and at least 2.4 Å for metals) and no surface tensions. The values in a vacuum are on the same structures. There most ions with two or more negative charges don't bind their last electrons, which only the basis holds in. CCSD(T) is a composite estimate of its basis limit in a vacuum, with ωB97M-V's solvation energy added: Hartree–Fock in quadruple zeta, MP2's correlation extrapolated from triple and quadruple zeta (both by PySCF), and Psi4's DLPNO-CCSD(T) less its local MP2 in triple zeta, with its normal cut-offs, but for a tight one on pairs and looser ones on triples. The bases are jun-cc-pV(n+d)Z for H, B to F and Al to Cl, cc-pwCVnZ for the d block, and aug-cc-pwCVnZ less its highest diffuse shell for the heavier p block, with core potentials from Cu on. The d block's outer cores and the heavier p block's d shells are correlated, and other cores are frozen. On 14 small reactions of ours, the local approximation was 0.014 eV (0.6% of their mean size) from canonical CCSD(T) on average, and at most 0.04 eV (3%), and bound every complex a little too weakly.", "charges_and_bond_orders": "Charges, Wiberg's bond orders (both in intrinsic atomic orbitals) and frontier levels are ωB97M-V's in SMD. Atoms are numbered by their lines in that point's own structure, and angles are in degrees.", "free_energies": "A free energy adds to each method's energy the zero-point and thermal terms of a rigid rotor and harmonic oscillator, with Grimme's free-rotor entropy for soft modes, at 1 mol/L. Each state is the lowest arrangement that was found for it, with no symmetry number or entropy of conformers, so values are for one bond. Changes of conformer and of hydrogen bonds, the moves of protons away from an intermediate's centre or within the reactants' and products' complexes, and a metal's uptake of water are all taken to be fast.", "barriers_and_rates": "The barrier is the largest rise in free energy along the path, from the separate reactants, their complex, or any intermediate that is reached before that rise's top. B3LYP-D4, with estimated thermal terms, judges which minima off the path are so reached. But where such a minimum seemed deep enough to raise the barrier, and its way in lay within about 30 kJ/mol of that top, ωB97M-V at 25 °C settles it for all methods. Every method's barrier is along the path that is lowest by ωB97M-V, which needn't be its own lowest. Rates are Eyring's, with no tunnelling or recrossing. The continuum is that of pure water at 25 °C at every temperature, which is a rough stand-in for a hot or concentrated bath, and its own entropy is counted in the energy. Bringing molecules together costs a gas's entropy here, so a barrier from the separate reactants probably grows too fast with temperature, by roughly 15 kJ/mol in 100 K, and these rates give no reliable activation energy."}, "known_errors": "These calculations missed their check against measurements, in every method. On 31 measured rates of molecules in water, ωB97M-V's barriers are 13 kJ/mol (17%) off on average, which is over a hundredfold in rate. It orders 49 of 53 clearly different pairs of molecules' rates rightly, but its differences are about as far off as the measured ones are large. Against 19 etch rates of Si, Ge and their compounds, each taken as one site's barrier, it's 27 kJ/mol (30%) off, and orders only 16 of 21 clear pairs rightly, so it doesn't predict selectivities. Its 22 activation energies are 30 kJ/mol (51%) too low on average. No molecule tested an oxidation, fluoride's attack on Si, or any bond of Si or Ge but Si–O, and nothing tested HfO₂, ZrO₂, a low-k film or any III–V compound but AlN. For Si–N bonds, ωB97M-V's barriers are 38 kJ/mol (40%) too low on average against six etch rates of silicon nitride, and they wrongly make it faster than silica in dilute HF. In our own tests, three new searches in place of the one, with an earlier and less thorough way of following them up, moved 102 barriers by 4 kJ/mol (6%) on average, 13 of them by over 10, and by at most 26. Converging and vibrating the structures again in a triple-zeta basis on every atom moved 21 smaller cases' barriers by 1.2 kJ/mol (1.4%) on average, and by at most 4. The forces leave out the grid's response. Adding it, on a finer grid, moved 34 structures' free energies by 0.3 kJ/mol on average (0.4% of a typical barrier), and by at most 3.", "separate_reactants": {"about": "The zero of every level is the cluster alone at 1 mol/L, and the etchant together with its waters at 1 mol/L, each in the continuum. That leaves out the coming together of HF and H₃O⁺ from a dilute bath, whose free energy is +21 kJ/mol by ωB97M-V at 1 mol/L, from three waters round each.", "cluster": {"centre": "Si2", "centre's_charge": 1.8, "centre's_neighbours": [{"atoms": "Si2–N5", "group": "NH(Si), which leaves", "length_ang": 1.716, "bond_order": 0.78, "charge": -1.21, "hydrogen_bonds_accepted": 0}, {"atoms": "Si2–C1", "group": "CH₃", "length_ang": 1.847, "bond_order": 0.8, "charge": -0.94, "angle_from_the_leaving_atom": 115}, {"atoms": "Si2–O3", "group": "OH", "length_ang": 1.658, "bond_order": 0.73, "charge": -0.91, "hydrogen_bonds_accepted": 0, "angle_from_the_leaving_atom": 102}, {"atoms": "Si2–O4", "group": "OH", "length_ang": 1.66, "bond_order": 0.74, "charge": -0.91, "hydrogen_bonds_accepted": 0, "angle_from_the_leaving_atom": 112}], "highest_filled_eV": -9.726, "lowest_empty_eV": 0.77, "imaginary_modes_counted_as_real_per_cm": ["8i"]}, "etchant_with_its_waters": {"molecules": "HF + H₃O⁺ + 3 H₂O", "highest_filled_eV": -12.274, "imaginary_modes_counted_as_real_per_cm": ["30i"]}}, "mechanism": "associative: the centre takes a new group, and the bond breaks afterwards", "lowest_path_found": [{"point": "the reactants' complex", "molecules": "Si₂CH₁₀NO₂⁺ + F⁻ + H₃O⁺ + 3 H₂O", "free_energy_at_25_C_kJ_per_mol": {"ωB97M-V": 8.7, "PBE0-D3(BJ)": 2.4, "r²SCAN-D4": 4.6, "LC-ωPBE-D3(BJ)": 7.4, "ωB97M-V in C-PCM": 4.9}, "energy_without_thermal_terms_by_ωB97M-V_kJ_per_mol": -63.6, "centre": "Si2", "centre's_charge": 1.8, "centre's_neighbours": [{"atoms": "Si2–N5", "group": "NH₂(Si), which leaves", "length_ang": 1.861, "bond_order": 0.53, "charge": -0.96, "hydrogen_bonds_accepted": 0}, {"atoms": "Si2–C1", "group": "CH₃", "length_ang": 1.831, "bond_order": 0.86, "charge": -0.93, "angle_from_the_leaving_atom": 108}, {"atoms": "Si2–O3", "group": "OH", "length_ang": 1.621, "bond_order": 0.81, "charge": -0.92, "hydrogen_bonds_accepted": 0, "angle_from_the_leaving_atom": 104}, {"atoms": "Si2–O4", "group": "OH", "length_ang": 1.618, "bond_order": 0.84, "charge": -0.92, "hydrogen_bonds_accepted": 0, "angle_from_the_leaving_atom": 106}]}, {"point": "saddle 1", "what": "Between the two ends of its descents, Si2–F7 forms, H21 moves from F7 to O8 and H22 moves from O8 to O9.", "unstable_mode_per_cm": "190i", "that_mode_mostly_changes": ["Si2–F7", "F7–H21", "O8–H21"], "free_energy_at_25_C_kJ_per_mol": {"ωB97M-V": 21.0, "PBE0-D3(BJ)": 25.5, "r²SCAN-D4": 23.2, "LC-ωPBE-D3(BJ)": 23.8, "ωB97M-V in C-PCM": 15.7}, "energy_without_thermal_terms_by_ωB97M-V_kJ_per_mol": -48.0, "centre": "Si2", "centre's_charge": 1.79, "centre's_neighbours": [{"atoms": "Si2–N5", "group": "NH₂(Si), which leaves", "length_ang": 1.864, "bond_order": 0.54, "charge": -0.95, "hydrogen_bonds_accepted": 0}, {"atoms": "Si2–C1", "group": "CH₃", "length_ang": 1.842, "bond_order": 0.83, "charge": -0.92, "angle_from_the_leaving_atom": 102}, {"atoms": "Si2–O3", "group": "OH", "length_ang": 1.638, "bond_order": 0.79, "charge": -0.89, "hydrogen_bonds_accepted": 0, "angle_from_the_leaving_atom": 97}, {"atoms": "Si2–O4", "group": "OH", "length_ang": 1.655, "bond_order": 0.73, "charge": -0.87, "hydrogen_bonds_accepted": 1, "angle_from_the_leaving_atom": 94}, {"atoms": "Si2–F7", "group": "F", "length_ang": 2.359, "bond_order": 0.15, "charge": -0.6, "hydrogen_bonds_accepted": 1, "angle_from_the_leaving_atom": 171}], "other_changing_bonds": [{"atoms": "F7–H21", "length_ang": 1.159, "bond_order": 0.39}, {"atoms": "O8–H21", "length_ang": 1.189, "bond_order": 0.44}]}, {"point": "intermediate 1", "what": "an adduct", "molecules": "Si₂CH₁₀NO₂F + H₃O⁺ + 3 H₂O", "free_energy_at_25_C_kJ_per_mol": {"ωB97M-V": -10.3, "PBE0-D3(BJ)": -6.1, "r²SCAN-D4": -8.9, "LC-ωPBE-D3(BJ)": -7.1, "ωB97M-V in C-PCM": -9.3}, "energy_without_thermal_terms_by_ωB97M-V_kJ_per_mol": -96.2, "centre": "Si2", "centre's_charge": 1.79, "centre's_neighbours": [{"atoms": "Si2–N5", "group": "NH₂(Si), which leaves", "length_ang": 2.03, "bond_order": 0.39, "charge": -0.94, "hydrogen_bonds_accepted": 0}, {"atoms": "Si2–C1", "group": "CH₃", "length_ang": 1.861, "bond_order": 0.8, "charge": -0.92, "angle_from_the_leaving_atom": 94}, {"atoms": "Si2–O3", "group": "OH", "length_ang": 1.694, "bond_order": 0.66, "charge": -0.85, "hydrogen_bonds_accepted": 1, "angle_from_the_leaving_atom": 84}, {"atoms": "Si2–O4", "group": "OH", "length_ang": 1.681, "bond_order": 0.71, "charge": -0.87, "hydrogen_bonds_accepted": 1, "angle_from_the_leaving_atom": 85}, {"atoms": "Si2–F7", "group": "F", "length_ang": 1.736, "bond_order": 0.48, "charge": -0.61, "hydrogen_bonds_accepted": 1, "angle_from_the_leaving_atom": 173}]}, {"point": "saddle 2", "what": "Between the two ends of its descents, H15 moves from O8 to O3.", "unstable_mode_per_cm": "208i", "that_mode_mostly_changes": ["O8–H15", "O3–H15"], "free_energy_at_25_C_kJ_per_mol": {"ωB97M-V": -8.3, "PBE0-D3(BJ)": -2.5, "r²SCAN-D4": -6.3, "LC-ωPBE-D3(BJ)": -4.8, "ωB97M-V in C-PCM": -13.8}, "energy_without_thermal_terms_by_ωB97M-V_kJ_per_mol": -78.5, "note": "By ωB97M-V, with the thermal terms, it lies under a neighbouring minimum, and so is no barrier from that side.", "centre": "Si2", "centre's_charge": 1.82, "centre's_neighbours": [{"atoms": "Si2–N5", "group": "NH₂(Si), which leaves", "length_ang": 2.033, "bond_order": 0.39, "charge": -0.95, "hydrogen_bonds_accepted": 0}, {"atoms": "Si2–C1", "group": "CH₃", "length_ang": 1.862, "bond_order": 0.79, "charge": -0.93, "angle_from_the_leaving_atom": 90}, {"atoms": "Si2–O3", "group": "OH₂", "length_ang": 1.719, "bond_order": 0.59, "charge": -0.76, "hydrogen_bonds_accepted": 0, "angle_from_the_leaving_atom": 86}, {"atoms": "Si2–O4", "group": "OH", "length_ang": 1.669, "bond_order": 0.73, "charge": -0.9, "hydrogen_bonds_accepted": 0, "angle_from_the_leaving_atom": 84}, {"atoms": "Si2–F7", "group": "F", "length_ang": 1.702, "bond_order": 0.52, "charge": -0.64, "hydrogen_bonds_accepted": 0, "angle_from_the_leaving_atom": 172}], "other_changing_bonds": [{"atoms": "O3–H15", "length_ang": 1.13, "bond_order": 0.49}, {"atoms": "O8–H15", "length_ang": 1.297, "bond_order": 0.34}]}, {"point": "intermediate 2", "what": "an adduct", "molecules": "Si₂CH₁₁NO₂F⁺ + 4 H₂O", "free_energy_at_25_C_kJ_per_mol": {"ωB97M-V": -6.4, "PBE0-D3(BJ)": 0.2, "r²SCAN-D4": -3.3, "LC-ωPBE-D3(BJ)": -2.4, "ωB97M-V in C-PCM": -12.8}, "energy_without_thermal_terms_by_ωB97M-V_kJ_per_mol": -79.1, "centre": "Si2", "centre's_charge": 1.82, "centre's_neighbours": [{"atoms": "Si2–N5", "group": "NH₂(Si), which leaves", "length_ang": 2.026, "bond_order": 0.4, "charge": -0.95, "hydrogen_bonds_accepted": 0}, {"atoms": "Si2–C1", "group": "CH₃", "length_ang": 1.861, "bond_order": 0.8, "charge": -0.93, "angle_from_the_leaving_atom": 91}, {"atoms": "Si2–O3", "group": "OH₂", "length_ang": 1.727, "bond_order": 0.58, "charge": -0.74, "hydrogen_bonds_accepted": 0, "angle_from_the_leaving_atom": 86}, {"atoms": "Si2–O4", "group": "OH", "length_ang": 1.667, "bond_order": 0.74, "charge": -0.9, "hydrogen_bonds_accepted": 0, "angle_from_the_leaving_atom": 84}, {"atoms": "Si2–F7", "group": "F", "length_ang": 1.7, "bond_order": 0.52, "charge": -0.64, "hydrogen_bonds_accepted": 0, "angle_from_the_leaving_atom": 172}]}, {"point": "saddle 3", "what": "Between the two ends of its descents, Si2–N5 breaks and H26 moves from O4 to O8.", "unstable_mode_per_cm": "248i", "that_mode_mostly_changes": ["O8–H26", "O4–H26"], "free_energy_at_25_C_kJ_per_mol": {"ωB97M-V": -8.6, "PBE0-D3(BJ)": -1.0, "r²SCAN-D4": -8.6, "LC-ωPBE-D3(BJ)": -0.5, "ωB97M-V in C-PCM": -16.6}, "energy_without_thermal_terms_by_ωB97M-V_kJ_per_mol": -60.6, "note": "By ωB97M-V, with the thermal terms, it lies under a neighbouring minimum, and so is no barrier from that side.", "centre": "Si2", "centre's_charge": 1.87, "centre's_neighbours": [{"atoms": "Si2–N5", "group": "NH₂(Si), which leaves", "length_ang": 2.782, "bond_order": 0.1, "charge": -1.0, "hydrogen_bonds_accepted": 0}, {"atoms": "Si2–C1", "group": "CH₃", "length_ang": 1.839, "bond_order": 0.84, "charge": -0.93, "angle_from_the_leaving_atom": 79}, {"atoms": "Si2–O3", "group": "OH", "length_ang": 1.623, "bond_order": 0.8, "charge": -0.89, "hydrogen_bonds_accepted": 1, "angle_from_the_leaving_atom": 82}, {"atoms": "Si2–O4", "group": "OH₂", "length_ang": 1.708, "bond_order": 0.61, "charge": -0.77, "hydrogen_bonds_accepted": 0, "angle_from_the_leaving_atom": 175}, {"atoms": "Si2–F7", "group": "F", "length_ang": 1.62, "bond_order": 0.62, "charge": -0.58, "hydrogen_bonds_accepted": 0, "angle_from_the_leaving_atom": 76}], "other_changing_bonds": [{"atoms": "O4–H26", "length_ang": 1.135, "bond_order": 0.49}, {"atoms": "O8–H26", "length_ang": 1.293, "bond_order": 0.34}]}, {"point": "the products' complex", "molecules": "SiCH₅O₂F + SiH₆N⁺ + 4 H₂O", "free_energy_at_25_C_kJ_per_mol": {"ωB97M-V": -71.1, "PBE0-D3(BJ)": -68.1, "r²SCAN-D4": -67.6, "LC-ωPBE-D3(BJ)": -63.6, "ωB97M-V in C-PCM": -83.1}, "energy_without_thermal_terms_by_ωB97M-V_kJ_per_mol": -144.7, "centre": "Si2", "centre's_charge": 1.88, "centre's_neighbours": [{"atoms": "Si2–N5", "group": "NH₃(Si), which leaves", "length_ang": 4.583, "bond_order": 0, "charge": -0.8, "hydrogen_bonds_accepted": 0}, {"atoms": "Si2–C1", "group": "CH₃", "length_ang": 1.833, "bond_order": 0.83, "charge": -0.94}, {"atoms": "Si2–O3", "group": "OH", "length_ang": 1.628, "bond_order": 0.8, "charge": -0.93, "hydrogen_bonds_accepted": 0}, {"atoms": "Si2–O4", "group": "OH", "length_ang": 1.627, "bond_order": 0.81, "charge": -0.93, "hydrogen_bonds_accepted": 0}, {"atoms": "Si2–F7", "group": "F", "length_ang": 1.647, "bond_order": 0.57, "charge": -0.58, "hydrogen_bonds_accepted": 1}]}], "barrier": {"at_25_C_kJ_per_mol": {"ωB97M-V": 21.0, "PBE0-D3(BJ)": 25.5, "r²SCAN-D4": 23.2, "LC-ωPBE-D3(BJ)": 23.8, "ωB97M-V in C-PCM": 15.7}, "range_over_the_methods_kJ_per_mol": 9.8, "that_range_as_percent_of_ωB97M-V's_barrier": 47, "by_ωB97M-V_it_runs": "from the separate reactants to saddle 1", "its_parts_by_ωB97M-V_kJ_per_mol": {"energy_in_a_vacuum": -127.7, "the_continuum": 79.7, "zero_point_energy": 13.6, "thermal_enthalpy": 0.0, "minus_T_times_entropy": 55.5}, "the_same_rise_by_the_structures'_B3LYP-D4_kJ_per_mol": 27.9}, "rates": [{"celsius": 25, "barrier_by_ωB97M-V_kJ_per_mol": 21.0, "log10_of_the_rate_per_second_with_1_mol_per_L_of_etchant_with_its_parts_together": {"ωB97M-V": 9.1, "PBE0-D3(BJ)": 8.3, "r²SCAN-D4": 8.7, "LC-ωPBE-D3(BJ)": 8.6, "ωB97M-V in C-PCM": 10.0}}, {"celsius": 80, "barrier_by_ωB97M-V_kJ_per_mol": 31.7, "log10_of_the_rate_per_second_with_1_mol_per_L_of_etchant_with_its_parts_together": {"ωB97M-V": 8.2, "PBE0-D3(BJ)": 7.5, "r²SCAN-D4": 7.9, "LC-ωPBE-D3(BJ)": 7.8, "ωB97M-V in C-PCM": 9.0}}], "net_reaction": {"about": "That bond's reaction with the neutral reagent, between separate molecules in the continuum with no explicit water, each at 1 mol/L but for water, which is pure. Against eight measured equilibria, ωB97M-V's net reactions are 28 kJ/mol (109%) too favourable for the four in which HF replaces a borate's OH, and 6 (47%) off on average for the rest. Against the NBS tables (Wagman et al., J. Phys. Chem. Ref. Data 11, Suppl. 2, 1982), ωB97M-V in SMD hydrates a lone HF 14 kJ/mol (43%) too weakly, and a water 4 kJ/mol (16%) too strongly, which by itself makes the side with HF too high.", "smiles": "C[Si](O)(O)N[SiH3] + F >> C[Si](O)(O)F + N[SiH3]", "free_energy_at_25_C_kJ_per_mol": {"ωB97M-V": -77.1, "PBE0-D3(BJ)": -72.8, "r²SCAN-D4": -81.3, "LC-ωPBE-D3(BJ)": -72.3, "CCSD(T)": -75.5, "ωB97M-V in C-PCM": -78.0}, "energy_without_thermal_terms_by_ωB97M-V_kJ_per_mol": -72.3}, "other_saddles_or_held_points": {"about": "These are the structures' own B3LYP-D4 energies, with no thermal terms, above the reactants' complex. None is on the paths above.", "list": [{"between": ["the products' complex", "intermediate 1"], "is_a_saddle": true, "energy_kJ_per_mol": 5.1, "changing_bonds_ang": ["Si–N 2.46"]}, {"between": ["the reactants' complex", "the products' complex"], "is_a_saddle": true, "energy_kJ_per_mol": 48.5, "changing_bonds_ang": ["Si–N 1.95", "Si–F 2.18", "F–H 1.16", "O–H 1.20"]}]}, "starts_in_the_search": 9477, "series": ["Si(OH)₂R–NHSiH₃, in which what changes is the group R on the centre", "Si(CH₃)(OH)₂–NHSiH₃ with each etchant"], "structures_ang": {"the separate cluster": ["C -0.008 -0.549 2.143", "Si 0.574 -0.243 0.418", "O 1.085 1.316 0.178", "O 1.817 -1.319 0.195", "N -0.629 -0.401 -0.797", "Si -1.190 0.758 -1.954", "H 0.818 -0.447 2.865", "H -0.801 0.164 2.418", "H -0.417 -1.569 2.237", "H 1.729 1.692 0.794", "H 2.208 -1.370 -0.691", "H -1.064 -1.321 -0.870", "H -2.268 0.112 -2.743", "H -0.120 1.199 -2.888", "H -1.734 1.979 -1.305"], "the reactants' complex": ["C -1.986 2.927 -0.643", "Si -1.135 1.379 -0.160", "O -1.572 0.147 -1.118", "O -1.230 1.130 1.436", "N 0.676 1.598 -0.528", "Si 1.220 1.459 -2.273", "F -0.696 -2.298 -0.975", "O 2.004 -0.446 0.921", "O -0.031 -0.941 2.601", "O 1.654 -2.291 -0.855", "O -1.294 -3.054 1.538", "H -1.591 3.782 -0.071", "H -1.855 3.131 -1.716", "H -3.065 2.842 -0.435", "H -1.229 -0.784 -1.035", "H -0.800 0.357 1.899", "H 0.983 2.505 -0.144", "H 0.282 2.271 -3.070", "H 1.161 0.028 -2.607", "H 2.595 1.992 -2.314", "H 1.885 -1.603 -0.142", "H 2.873 -0.300 1.327", "H 1.369 -0.653 1.658", "H 1.218 0.890 0.035", "H 0.011 -0.974 3.569", "H -0.514 -1.762 2.303", "H 1.976 -3.152 -0.538", "H 0.506 -2.320 -0.928", "H -1.164 -2.829 0.588", "H -2.253 -3.033 1.676"], "saddle 1": ["C -0.174 1.874 0.046", "Si 1.079 0.621 -0.457", "O 2.460 1.129 -1.176", "O 0.580 -0.923 -0.781", "N 1.842 0.161 1.180", "Si 2.835 -1.369 1.267", "F 0.271 0.889 -2.657", "O -2.069 0.883 -2.841", "O -3.266 -0.015 -0.723", "O -0.340 -0.292 2.911", "O -1.607 -1.588 0.803", "H -1.011 1.376 0.559", "H 0.286 2.581 0.755", "H -0.570 2.440 -0.807", "H 2.374 1.431 -2.094", "H 0.277 -1.084 -1.689", "H 2.401 0.958 1.518", "H 1.879 -2.476 1.443", "H 3.612 -1.479 0.020", "H 3.713 -1.216 2.444", "H -0.884 0.877 -2.754", "H -2.510 0.518 -1.997", "H 1.064 0.062 1.886", "H -2.345 0.310 -3.576", "H -3.541 0.724 -0.158", "H -2.707 -0.591 -0.144", "H -0.880 -0.824 2.281", "H -0.119 -0.900 3.633", "H -1.842 -2.525 0.878", "H -0.809 -1.553 0.230"], "intermediate 1": ["C 0.991 2.839 -0.775", "Si 0.540 1.051 -0.526", "O -0.925 0.607 0.198", "O 1.661 -0.167 -0.817", "N 1.238 1.011 1.380", "Si 0.242 1.845 2.634", "F -0.152 0.888 -2.109", "O -1.047 -1.884 1.085", "O -1.322 -1.468 -2.946", "O -2.255 -2.920 -0.872", "O 1.402 -2.504 0.655", "H 1.628 3.266 0.012", "H 1.514 2.946 -1.739", "H 0.071 3.443 -0.837", "H -1.689 0.622 -0.400", "H 1.693 -0.463 -1.740", "H 2.193 1.389 1.361", "H 1.154 2.275 3.717", "H -0.743 0.871 3.139", "H -0.400 3.018 2.011", "H -0.939 -0.606 -2.679", "H -1.033 -0.904 0.851", "H 1.359 0.028 1.654", "H -1.580 -2.337 0.307", "H -1.973 -1.255 -3.631", "H -1.971 -2.374 -1.656", "H -3.219 -2.825 -0.816", "H 1.987 -2.485 1.429", "H -0.070 -2.195 0.992", "H 1.645 -1.713 0.117"], "saddle 2": ["C 2.598 0.917 0.416", "Si 1.699 -0.680 0.088", "O 0.196 -0.597 -0.743", "O 2.139 -2.128 0.791", "N 0.612 -0.431 1.787", "Si -0.409 -1.806 2.351", "F 2.461 -1.053 -1.389", "O -1.965 0.350 -0.189", "O -1.078 2.081 1.663", "O -0.151 -0.432 -3.286", "O -2.456 1.070 -2.776", "H 3.109 0.881 1.392", "H 3.344 1.138 -0.360", "H 1.880 1.752 0.458", "H -0.801 -0.166 -0.433", "H 2.690 -2.697 0.234", "H 1.312 -0.237 2.512", "H 0.417 -2.652 3.233", "H -0.902 -2.551 1.179", "H -1.549 -1.234 3.104", "H -3.302 0.786 -3.159", "H 0.061 0.443 1.733", "H -1.793 1.108 0.426", "H -2.252 0.719 -1.062", "H -0.671 2.912 1.372", "H -1.637 2.322 2.419", "H -1.002 0.064 -3.248", "H -0.356 -1.267 -3.734", "H 0.177 -0.618 -1.762", "H -2.373 2.007 -3.017"], "intermediate 2": ["C 2.620 0.911 0.438", "Si 1.709 -0.675 0.094", "O 0.210 -0.569 -0.758", "O 2.126 -2.133 0.787", "N 0.604 -0.429 1.775", "Si -0.440 -1.796 2.319", "F 2.465 -1.042 -1.383", "O -2.000 0.326 -0.145", "O -1.033 2.103 1.657", "O -0.137 -0.371 -3.267", "O -2.501 1.007 -2.775", "H 3.095 0.880 1.432", "H 3.395 1.114 -0.314", "H 1.912 1.756 0.444", "H -0.745 -0.191 -0.432", "H 2.681 -2.701 0.231", "H 1.299 -0.251 2.510", "H 0.367 -2.653 3.208", "H -0.922 -2.531 1.136", "H -1.583 -1.215 3.059", "H -3.327 0.677 -3.164", "H 0.066 0.454 1.725", "H -1.819 1.100 0.443", "H -2.296 0.678 -1.018", "H -0.603 2.911 1.335", "H -1.546 2.381 2.433", "H -1.009 0.090 -3.232", "H -0.302 -1.208 -3.729", "H 0.180 -0.568 -1.788", "H -2.466 1.946 -3.021"], "saddle 3": ["C -0.320 1.285 1.992", "Si -0.441 0.267 0.465", "O 0.839 -0.517 -0.153", "O -1.383 -1.088 0.909", "N 0.977 2.476 -0.457", "Si 0.883 2.626 -2.188", "F -1.391 0.897 -0.686", "O -1.579 -3.158 -0.343", "O 3.190 0.443 -0.954", "O 0.877 -3.039 -1.284", "O -3.349 -0.803 2.535", "H -0.856 2.238 1.868", "H 0.732 1.511 2.220", "H -0.754 0.746 2.848", "H 1.686 -0.077 -0.438", "H -2.166 -0.986 1.559", "H 1.909 2.313 -0.076", "H 1.961 3.469 -2.777", "H 0.971 1.287 -2.817", "H -0.425 3.244 -2.510", "H -3.157 -1.172 3.413", "H -2.219 -3.072 -1.069", "H 0.542 3.237 0.066", "H -0.673 -3.254 -0.771", "H 3.407 0.083 -1.829", "H -1.497 -2.043 0.307", "H 0.979 -2.149 -0.872", "H 1.509 -3.611 -0.823", "H 3.897 0.120 -0.373", "H -4.147 -1.270 2.237"], "the products' complex": ["C -3.508 -1.997 0.516", "Si -1.938 -1.189 0.023", "O -0.648 -1.941 0.675", "O -1.838 -1.009 -1.591", "N 2.002 0.832 1.205", "Si 1.671 0.352 2.936", "F -1.958 0.331 0.657", "O -0.124 2.402 0.218", "O 0.538 -0.352 -2.675", "O 1.726 -1.381 -0.483", "O 0.778 2.309 -2.382", "H -3.586 -2.055 1.613", "H -4.372 -1.430 0.136", "H -3.558 -3.020 0.111", "H 0.254 -1.799 0.287", "H -0.978 -0.767 -2.028", "H 1.986 0.004 0.556", "H 2.627 -0.726 3.251", "H 0.270 -0.099 2.962", "H 1.895 1.565 3.743", "H -0.350 3.237 0.655", "H -0.880 1.804 0.375", "H 1.274 1.498 0.845", "H 0.721 -0.627 -3.586", "H 0.405 2.433 -1.477", "H 0.640 0.640 -2.652", "H 1.426 -1.069 -1.376", "H 2.411 -2.050 -0.632", "H 0.197 2.818 -2.968", "H 2.916 1.287 1.085"]}, "run_times": ["search by a learned potential (OrbMol-v2) plus a model of solvation (30 atoms): 750 s on 32 vCPUs (AMD EPYC).", "convergence of saddles, with the descents to their ends, by B3LYP-D4 in C-PCM water, in PySCF, 6 runs (30 atoms): 538 to 2,002 s each on 8 vCPUs (AMD EPYC).", "relaxation of the lowest candidates by B3LYP-D4 in C-PCM water, in PySCF, 6 runs (30 atoms): 122 to 478 s each on 8 vCPUs (AMD EPYC, Intel Xeon).", "vibrations by B3LYP-D4 in C-PCM water, in PySCF, 7 runs (30 atoms): 459 to 899 s each on 32 vCPUs (AMD EPYC, Intel Xeon).", "def2-TZVPD single points in PySCF, in four functionals in SMD water, and in ωB97M-V also in C-PCM and a vacuum, 19 runs (2 to 30 atoms): 11 to 1,551 s each on 4 vCPUs (AMD EPYC, Intel Xeon).", "search by a learned potential (OrbMol-v2) plus a model of solvation, 3 runs (15 atoms): 196 to 392 s each on 16 vCPUs (AMD EPYC, Intel Xeon).", "relaxation of the lowest candidates by B3LYP-D4 in C-PCM water, in PySCF, 9 runs (2 to 15 atoms): 12 to 168 s each on 4 vCPUs (AMD EPYC, Intel Xeon).", "vibrations by B3LYP-D4 in C-PCM water, in PySCF (15 atoms): 146 s on 16 vCPUs (Intel Xeon).", "vibrations by B3LYP-D4 in C-PCM water, in PySCF, 4 runs (2 to 15 atoms): 7 to 311 s each on 4 vCPUs (AMD EPYC, Intel Xeon).", "search by a learned potential (OrbMol-v2) plus a model of solvation, 3 runs (2 to 10 atoms): 11 to 195 s each on 4 vCPUs (AMD EPYC)."]}